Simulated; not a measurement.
{"formula": "ZnAs", "space_group": "Pbca", "property": "Bader charges", "method": {"name": "r²SCAN, with Bader's analysis of the density", "program": "our DFT code", "known_error": "In our tests on over 100 crystals, our DFT code's and VASP's mean charges of an element differed by 0.01 e in the median, and by about 0.3 e at most, in perchlorates, where our DFT code's match a calculation with all the electrons."}, "notes": ["A Bader charge is not an oxidation state: in a salt it's usually smaller, and in an alloy it also counts how the atoms share the space.", "Our own script averages the atoms' charges, and gives any maximum of the density on a bond between two like atoms of a non-metal or metalloid to those atoms."], "structure": {"cell": {"a": 5.676, "b": 7.24, "c": 7.563}, "sites": [["Zn", "8c", 0.0361, 0.1149, 0.1333], ["As", "8c", 0.1367, 0.5738, 0.8991]], "relaxed_in": "r²SCAN", "starting_structure": "a measured one from the Crystallography Open Database"}, "values": {"mean_charges_e": {"Zn": 0.56, "As": -0.56}, "mean_basin_volumes_Å3": {"Zn": 14.9, "As": 24.0}}, "ground_state": {"method": "r²SCAN", "program": "our DFT code", "energy_above_hull_meV_per_atom": 23, "magnetic_order": "none"}, "notes_on_the_results": {"notes": ["The remaining notes are on the crystal's structure and ground state.", "At its size, the gap in r²SCAN is typically 20 to 40% too narrow, by our tests, and can be under half the real one."]}, "run_times": {"this_property": ["Our DFT code, r²SCAN single point with Bader charges (16 atoms, 120 k-points): 27 s on 4 vCPUs (AMD EPYC)."]}}